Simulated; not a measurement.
{"formula": "KTlO", "space_group": "C2/m", "property": "Seebeck coefficient against doping and temperature", "of": {"carriers": "electrons"}, "method": {"name": "Boltzmann equation at a constant relaxation time, on r²SCAN's bands with spin–orbit coupling", "program": "The DFT code and BoltzTraP2 26.3.1", "known_error": "In our only tests with gaps over 1 eV in r²SCAN, on three oxides and TiCoSb, whose gaps reach 2.2 eV, it fell short of all 14 measured coefficients, typically by a third."}, "notes": ["BoltzTraP2 interpolated the bands from 390 k-points that symmetry leaves distinct, and misses further points near the edges by about 1 meV.", "Each mass is that of one parabolic band with as many electrons and the same conductivity or Seebeck coefficient.", "The values without an axis are for grains of all orientations side by side. In so low a symmetry the axes are the conductivity's principal ones, which are found anew at each doping and temperature.", "While one sign of carrier conducts, the coefficient depends on how the relaxation time changes with energy, and not on its length. The second set of values has scattering in proportion to the density of states, which in doped crystals missed measurements by more, nearly always falling short, and sometimes had the wrong sign.", "The highest power factor is sought among the dopings of 10¹⁷ to 10²¹ per cm³ that give the coefficient the carriers' own sign, and leave the Fermi level within 0.5 eV of the gap.", "Doping only moves the Fermi level in the static crystal's bands, which is crude at 10²¹ per cm³. Phonon drag and polarons are left out, and whether the crystal can be so doped or so heated isn't calculated.", "The remaining notes are on the crystal's structure and ground state.", "The gap in r²SCAN is typically 20 to 30% too narrow, by our tests."], "caution": "Some of these results are doubtful; see the notes after them.", "values": {"net_doping_per_cm3": [1e+18, 1e+19, 1e+20, 1e+21], "seebeck_coefficient_microvolt_per_K": {"300 K": [-445, -252, -92, -20], "600 K": [-537, -340, -158, -40], "900 K": [-590, -393, -204, -62]}, "seebeck_coefficient_with_scattering_by_density_of_states_microvolt_per_K": {"300 K": [-393, -204, -58, -7], "600 K": [-483, -287, -111, -14], "900 K": [-535, -338, -153, -22]}, "seebeck_coefficient_by_axis_microvolt_per_K": {"best conducting": {"300 K": [-446, -252, -93, -20], "600 K": [-539, -342, -161, -41], "900 K": [-593, -396, -206, -61]}, "second": {"300 K": [-443, -249, -88, -22], "600 K": [-542, -345, -164, -46], "900 K": [-598, -401, -212, -73]}, "third": {"300 K": [-447, -254, -95, -16], "600 K": [-529, -332, -148, -31], "900 K": [-577, -380, -189, -47]}}, "conductivity_over_relaxation_time_1e18_per_ohm_m_s": {"300 K": [0.064, 0.63, 6.0, 43], "600 K": [0.06, 0.59, 5.7, 42], "900 K": [0.056, 0.56, 5.4, 41]}, "conductivity_over_relaxation_time_by_axis_1e18_per_ohm_m_s": {"best conducting": {"300 K": [0.079, 0.78, 7.4, 56], "600 K": [0.074, 0.74, 7.1, 55], "900 K": [0.07, 0.7, 6.8, 53]}, "second": {"300 K": [0.058, 0.57, 5.3, 43], "600 K": [0.053, 0.52, 5.1, 43], "900 K": [0.051, 0.5, 4.9, 42]}, "third": {"300 K": [0.055, 0.54, 5.3, 28], "600 K": [0.052, 0.52, 4.8, 27], "900 K": [0.047, 0.46, 4.3, 26]}}, "undoped_seebeck_coefficient_microvolt_per_K": {"900 K": -532}, "undoped_seebeck_coefficient_with_scattering_by_density_of_states_microvolt_per_K": {"900 K": -829}, "undoped_seebeck_coefficient_by_axis_microvolt_per_K": {"best conducting": {"900 K": -614}, "second": {"900 K": -360}, "third": {"900 K": -609}}, "undoped_conductivity_over_relaxation_time_1e18_per_ohm_m_s": {"900 K": 0.0012}, "undoped_conductivity_over_relaxation_time_by_axis_1e18_per_ohm_m_s": {"best conducting": {"900 K": 0.0014}, "second": {"900 K": 0.0012}, "third": {"900 K": 0.0011}}, "undoped_carriers_of_each_sign_per_cm3": {"900 K": 1.8e+16}, "fermi_level_above_the_conduction_band_bottom_eV": {"300 K": [-0.07, 0.0, 0.1, 0.44], "600 K": [-0.19, -0.07, 0.08, 0.44], "900 K": [-0.34, -0.16, 0.04, 0.42]}, "conductivity_mass_in_electron_masses": {"300 K": [0.44, 0.45, 0.47, 0.66], "600 K": [0.47, 0.47, 0.5, 0.67], "900 K": [0.51, 0.51, 0.53, 0.69]}, "seebeck_mass_in_electron_masses": {"300 K": [0.69, 0.69, 0.7, 0.66], "600 K": [0.7, 0.7, 0.71, 0.67], "900 K": [0.71, 0.71, 0.71, 0.7]}, "highest_power_factor_over_relaxation_time_1e10_W_per_m_K2_s": {"300 K": 5.4, "600 K": 14, "900 K": 24}, "doping_at_that_power_factor_per_cm3": {"300 K": 5e+19, "600 K": 1e+20, "900 K": 2e+20}, "seebeck_coefficient_at_that_power_factor_microvolt_per_K": {"300 K": -132, "600 K": -142, "900 K": -150}, "gap_of_these_bands_eV": 1.48}, "structure": {"cell": {"a": 12.985, "b": 3.622, "c": 6.254, "beta": 106.86}, "sites": [["K", "4i", 0.1299, 0, 0.3473], ["Tl", "4i", 0.3621, 0, 0.1519], ["O", "4i", 0.2503, 0, 0.7837]], "relaxed_in": "r²SCAN", "starting_structure": "a measured one from the Crystallography Open Database"}, "ground_state": {"method": "r²SCAN", "program": "dft", "energy_above_hull_meV_per_atom": 0, "magnetic_order": "none"}, "notes_on_the_results": {"notes": ["The bands have a gap of 1.48 eV, against a gap of 1.50 eV without spin–orbit coupling.", "Within 0.3 eV of their bottom, the conduction bands have minima at a point near k = (0.76, 0, 0.33) (2 valleys). Here k is in the reciprocal axes of the conventional cell. Valleys with a barrier of under 15 meV between them count as one.", "The undoped values hang on the gap, and the coefficient above all on the assumption that electrons and holes have the same relaxation time. At 900 K they hold only for a perfect crystal, since a real one's defects can outnumber so few carriers. At 900 K the coefficient can be tens of μV/K off, since the sums count no state over 18 kT from the Fermi level. At 300 and 600 K the gap is too wide for the sums to give them."]}, "run_times": {"this_property": ["r²SCAN+SOC single point with band energies, 3 runs (6 atoms, 80 k-points): from 10 s (bands at 86 k-points) to 19 s (bands at 261 k-points) on 16 vCPUs (AMD EPYC), summing to 39 s.", "BoltzTraP2, band interpolation and Boltzmann transport (6 atoms, 3 bands, 390 irreducible k-points): 5 s on 4 vCPUs (Intel Xeon).", "BoltzTraP2, band interpolation and search for valleys (6 atoms, 3 bands, 390 irreducible k-points): 3 s on 4 vCPUs (Intel Xeon).", "Together these used 11 vCPU-minutes."]}}